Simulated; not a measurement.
{"formula": "Zn(OH)2", "space_group": "P2_12_12_1", "property": "orbital make-up of the electronic states", "method": {"name": "r²SCAN, with Löwdin's projections of the states", "program": "our DFT code", "known_error": "In our tests on 61 crystals, our DFT code and VASP agreed within 0.05 eV on a centre and 1 point on a share nine times in ten, but another choice of orbitals often changes a share by 10 to 60% of itself, and typically moves a centre by 0.1 eV, or by 0.3 for an early metal's d and 0.7 for a metal's p."}, "notes": ["Our DFT code projects the states on free atoms' orbitals, made orthogonal by Löwdin's method, and our own script averages over energy, so counts and shares are approximate.", "A shell's centre is the mean energy of the middle 80% of its filled states, over all its element's atoms, and its marks are the means around their 10% and 90% points. Its count includes its share of the bonds, so a formally empty shell has one too.", "What a shell has below the lowest energy that is counted, as in the 2s bands of N, O and F, is left out, so its count can be short.", "In our tests against measurement (in arXiv:1505.05245 and arXiv:2007.11150), r²SCAN put the d states of Zn and Cd 1.6 to 3.2 eV too high.", "Energies are from the valence-band top, and states are counted down to −12 eV, or −17 for Zn 3d. A shell may have gaps between its marks, so its centre is a mean and needn't be a level. Weight in a distant band can pull a mark far out, and the centre too.", "The shares of the highest filled and the lowest empty state are means over any states that are degenerate with them. Those within 0.3 eV can differ, since a flatter band nearby can outweigh that state.", "The remaining notes are on the crystal's structure and ground state.", "The gap in r²SCAN is typically 20 to 30% too narrow, by our tests."], "caution": "Some of these results are doubtful; see the notes after them.", "structure": {"cell": {"a": 4.921, "b": 5.236, "c": 8.063}, "sites": [["Zn", "4a", 0.0617, 0.1561, 0.1268], ["O", "4a", 0.1349, 0.6107, 0.5821], ["O", "4a", 0.1872, 0.836, 0.2201], ["H", "4a", 0.143, 0.1376, 0.7827], ["H", "4a", 0.1953, 0.4366, 0.6086]], "relaxed_in": "r²SCAN", "starting_structure": "a calculated one from the Materials Project"}, "values": {"filled_shells": {"Zn 3d": {"electrons_per_atom": 9.9, "centre_eV": -3.68, "lower_mark_eV": -5.0, "upper_mark_eV": -1.4}, "O 2p": {"electrons_per_atom": 5.2, "centre_eV": -2.84, "lower_mark_eV": -6.0, "upper_mark_eV": -0.3}, "H 1s": {"electrons_per_atom": 0.3, "centre_eV": -5.64, "lower_mark_eV": -6.3, "upper_mark_eV": -2.7}}, "shares_within_0.3_eV_of_the_valence_band_top_percent": {"O 2p": 77, "Zn 3d": 21, "the rest": 2}, "shares_within_0.3_eV_of_the_conduction_band_bottom_percent": {"H 1s": 20, "O 2p": 4, "the rest": 77}, "shares_of_the_highest_filled_state_percent": {"O 2p": 77, "Zn 3d": 22, "the rest": 1}, "shares_of_the_lowest_empty_state_percent": {"H 1s": 20, "O 2p": 1, "the rest": 79}}, "ground_state": {"method": "r²SCAN", "program": "our DFT code", "energy_above_hull_meV_per_atom": 1, "magnetic_order": "none"}, "notes_on_the_results": {"notes": ["The rest of the states lies in shells that aren't named, such as most elements' outer s, or in no orbital, as between the atoms. At the conduction-band bottom it is so large that the named shells are a poor description. Most metals' empty p shells aren't projected on, so their neighbours' counts and shares take in part of that weight."]}, "run_times": {"this_property": ["Our DFT code, r²SCAN single point with density of states (20 atoms, 75 k-points, 847-point k-mesh for the density of states): 22 s on 16 vCPUs (AMD EPYC)."]}}